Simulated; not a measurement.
{"material": "amorphous SiO₂/largely crystalline HfO₂ with an oxide layer of 75% Li and 25% V", "family": "dipole layers between amorphous silica and largely crystalline hafnia", "design": {"dopant": "V", "codopant": "Li", "share": 75}, "added_cations_1e14_per_cm2": {"Li": 5.44, "V": 1.81}, "method": "Learned potentials made this structure. NEP89 quenched the two films, and PET-MAD relaxed them, and then, with every mass set to 25 u, melted the middle of the stack at 5000 K, held it at 3200 K for 4.5 ps, cooled it to 1400 K in 9 ps and then to 100 K, and relaxed it. r²SCAN at 500 eV (PAW, Γ point, dipole correction) then relaxed it for up to 12 steps, towards 0.12 eV/Å. Atoms tagged 0 stayed where the potentials put them, and those tagged 2 moved as one body. The undoped stacks' and crystalline oxides' values were calculated beforehand in the DFT code, with the same PAW files. A threshold shift is the vacuum step of a blank, which is the same stack with a layer of HfO₂, less this stack's.", "check_against_measurements": "This method missed its check: for six elements, differences between mean shifts were 0.32 V off, where 0.25 was allowed and predicting no change gives 0.44. That supports a large change's direction, and not its size. The other quantities are unchecked. No measured shift was compared for Li. No measured shift was compared for V.", "limits": "There is no silicon channel, gate metal or fixed charge, and the layer was put at the interface by hand. The potentials have no explicit long-range electrostatics. PET-MAD's energies favour large dipoles more than r²SCAN's do, so it probably exaggerates differences between layers. The slab's free faces can set its gap. The melt's height is fixed by an assumed volume for each oxide, which the added thickness mostly repeats.", "note": "This is one small glass. Its step scatters from glass to glass by 0.6 to 1.2 V, depending on the layer, so only the mean of many is a prediction. A state's shares are as the DFT code divides it among the atoms, and another division would give other shares.", "zero_of_the_shifts": "The blank only adds HfO₂ to HfO₂, which should shift nothing, yet its vacuum step lies 0.26 ± 0.05 V from that of the stack with no layer, for an unknown cause. So the zero of these shifts is unsure by about that much, and those from the blank were mostly more negative than the measured ones.", "threshold_shift_of_all_cells_V": {"mean": -0.813, "standard_error": 0.087, "cells": 126, "mean_from_the_stack_with_no_layer": -0.547}, "r2SCAN": {"vacuum_step_hafnia_less_silica_eV": -0.237, "slab_gap_eV": 2.456, "highest_filled_state_shares": {"O": 0.96, "Si": 0.0, "Hf": 0.04, "Li": 0.0, "V": 0.0}, "lowest_empty_state_shares": {"O": 0.28, "Si": 0.0, "Hf": 0.03, "Li": 0.0, "V": 0.69}, "threshold_shift_V": -1.256, "largest_force_left_eV_per_angstrom": 0.079, "dopants": {"Li": {"effective_coordination_number": 2.9, "oxygen_bond_angstrom": 1.976, "share_of_its_oxygens_on_Si": 0.38, "share_of_its_oxygens_on_Hf": 0.56}, "V": {"effective_coordination_number": 3.81, "oxygen_bond_angstrom": 1.71, "share_of_its_oxygens_on_Si": 0.12, "share_of_its_oxygens_on_Hf": 0.62}}, "Si_O_Si_bridges": 46, "oxygens_on_one_Si": 5, "O_O_bonds": 0}, "HSE06_on_that_structure": {"vacuum_step_hafnia_less_silica_eV": -0.299, "slab_gap_eV": 3.651}, "structure_from_the_learned_potentials": {"cell_angstrom": [10.5, 10.5, 28.0], "elements": "O Si Si O O Si Si O O Si O O Si O O O O O Si O O O O O O O O O Si O O Si O O O Si Si O O O Si O O O Si O O Si O O Si Si Si O Si O O O O Si O O Si Si Si O Si Si O O O O Hf Hf O Hf Hf O O O Hf Hf O O O O O O O O O O Hf O O O Hf Hf Hf O O O O O O Hf O Hf O O O O O O O O O Hf Hf Hf O O O Hf O O O Hf O O Hf Hf Hf O O Hf O O Hf O O Hf O Hf Li Li O Li V V O O O Li O Li O O O Li", "tags": "1000101111101001001100001010101011101111000010000101110001101010001001101211121122121222121222211212211122211212112222212111111212112122221111221111111111111111", "positions_angstrom": [[10.204, 10.439, 10.008], [2.773, 7.508, 6.034], [5.548, 6.995, 6.838], [3.584, 1.217, 7.779], [2.555, 1.345, 10.394], [3.217, 6.475, 8.544], [9.636, 5.537, 10.526], [2.741, 1.639, 13.188], [4.575, 10.344, 9.682], [4.739, 9.561, 11.1], [8.376, 2.462, 9.158], [2.497, 7.604, 7.633], [2.392, 0.74, 11.911], [8.548, 8.969, 5.876], [0.393, 4.509, 6.612], [0.085, 8.453, 11.98], [6.854, 7.806, 7.35], [10.115, 5.268, 8.975], [3.846, 1.27, 9.374], [4.913, 7.937, 10.973], [9.142, 8.653, 8.446], [6.147, 5.694, 6.076], [2.276, 0.732, 5.646], [8.913, 0.657, 7.413], [0.503, 6.006, 11.274], [10.33, 0.14, 5.268], [0.829, 0.42, 12.216], [8.212, 4.478, 7.32], [10.2, 9.984, 11.579], [4.796, 1.503, 5.496], [9.316, 3.997, 11.146], [2.027, 4.667, 6.566], [2.804, 6.659, 10.077], [8.665, 10.136, 12.078], [4.721, 2.569, 9.85], [0.05, 9.358, 8.866], [5.376, 4.024, 9.582], [3.416, 9.966, 11.951], [6.054, 10.181, 11.823], [2.506, 7.466, 12.121], [6.69, 4.342, 6.777], [7.545, 0.778, 5.152], [4.416, 7.71, 5.882], [2.776, 3.269, 6.156], [7.418, 0.358, 11.316], [5.593, 3.934, 7.919], [2.401, 5.958, 5.598], [9.656, 5.201, 7.428], [9.346, 6.672, 6.817], [7.594, 1.954, 11.612], [8.824, 0.057, 5.881], [1.834, 2.184, 14.484], [1.183, 7.481, 11.12], [0.963, 8.268, 9.69], [1.202, 10.078, 5.974], [2.55, 5.073, 8.054], [4.798, 6.534, 8.198], [8.459, 6.526, 10.91], [4.723, 5.274, 10.429], [6.364, 1.635, 5.909], [6.852, 4.163, 10.289], [6.475, 1.238, 7.492], [8.059, 3.129, 10.598], [3.366, 1.736, 6.263], [7.773, 1.135, 8.475], [0.888, 9.844, 7.564], [3.934, 6.607, 11.344], [8.456, 7.984, 7.142], [6.737, 3.186, 5.664], [4.362, 6.157, 12.855], [7.426, 0.142, 9.701], [1.851, 8.677, 5.38], [0.901, 8.726, 18.676], [4.6, 2.158, 22.422], [8.212, 9.847, 16.884], [8.664, 5.78, 18.221], [9.792, 0.788, 16.506], [2.849, 1.009, 22.846], [6.741, 5.249, 18.975], [6.153, 9.829, 14.556], [2.847, 10.075, 21.318], [6.353, 10.074, 21.317], [10.139, 2.009, 18.002], [4.6, 3.41, 20.84], [7.276, 7.423, 17.634], [6.352, 8.701, 22.787], [9.85, 8.7, 22.798], [8.111, 8.662, 20.835], [1.554, 7.259, 17.45], [2.848, 6.262, 22.847], [5.13, 9.106, 16.806], [4.6, 0.686, 21.031], [9.848, 4.82, 21.323], [8.1, 5.938, 21.027], [6.351, 1.009, 22.845], [2.815, 9.488, 19.028], [8.16, 8.977, 18.706], [4.6, 7.408, 22.419], [4.551, 10.374, 15.434], [1.092, 8.662, 20.835], [8.102, 3.412, 20.838], [6.311, 3.658, 14.596], [4.427, 6.762, 18.199], [6.319, 9.679, 19.222], [1.099, 0.689, 21.03], [2.846, 4.821, 21.325], [4.598, 5.936, 21.032], [2.721, 5.657, 17.417], [6.267, 6.639, 15.423], [6.351, 3.45, 22.793], [3.291, 9.041, 14.752], [8.102, 0.689, 21.026], [7.622, 4.458, 16.824], [1.156, 6.843, 14.524], [1.099, 3.411, 20.843], [2.846, 8.701, 22.786], [6.35, 6.26, 22.845], [8.102, 2.156, 22.42], [6.35, 4.822, 21.322], [3.061, 7.168, 14.207], [4.601, 8.661, 20.835], [2.705, 2.049, 18.302], [1.424, 4.211, 16.942], [7.088, 8.442, 15.668], [1.271, 3.604, 14.127], [9.867, 4.496, 19.169], [9.653, 7.499, 18.801], [8.101, 7.408, 22.418], [8.34, 1.897, 15.667], [9.846, 3.448, 22.796], [1.073, 3.326, 18.687], [5.855, 5.63, 17.175], [1.096, 7.409, 22.419], [2.534, 4.765, 19.212], [9.847, 6.256, 22.847], [9.85, 10.07, 21.32], [9.85, 1.005, 22.848], [1.097, 5.937, 21.031], [4.612, 8.677, 18.689], [8.987, 4.251, 14.342], [0.352, 9.439, 16.804], [10.448, 7.643, 15.799], [2.85, 3.451, 22.798], [1.099, 2.155, 22.425], [8.948, 7.579, 12.692], [8.599, 2.765, 19.108], [0.702, 1.221, 15.153], [6.679, 6.327, 10.635], [3.846, 2.419, 17.121], [7.814, 3.532, 15.282], [3.173, 1.935, 15.534], [4.46, 4.053, 17.257], [8.833, 8.121, 14.7], [10.299, 3.89, 13.02], [5.027, 1.259, 17.101], [5.443, 5.315, 14.188], [9.7, 6.019, 16.525], [3.701, 5.976, 15.653], [9.86, 10.02, 19.21], [0.273, 4.611, 15.405]]}, "structure_after_r2SCAN": {"cell_angstrom": [10.5, 10.5, 28.0], "elements": "O Si Si O O Si Si O O Si O O Si O O O O O Si O O O O O O O O O Si O O Si O O O Si Si O O O Si O O O Si O O Si O O Si Si Si O Si O O O O Si O O Si Si Si O Si Si O O O O Hf Hf O Hf Hf O O O Hf Hf O O O O O O O O O O Hf O O O Hf Hf Hf O O O O O O Hf O Hf O O O O O O O O O Hf Hf Hf O O O Hf O O O Hf O O Hf Hf Hf O O Hf O O Hf O O Hf O Hf Li Li O Li V V O O O Li O Li O O O Li", "tags": "1000101111101001001100001010101011101111000010000101110001101010001001101211121122121222121222211212211122211212112222212111111212112122221111221111111111111111", "positions_angstrom": [[10.291, 10.441, 10.022], [2.773, 7.508, 6.034], [5.548, 6.995, 6.838], [3.584, 1.217, 7.779], [2.571, 1.328, 10.354], [3.217, 6.475, 8.544], [9.676, 5.519, 10.539], [2.932, 1.718, 13.068], [4.659, 10.392, 9.635], [4.8, 9.58, 11.03], [8.355, 2.476, 9.143], [2.497, 7.604, 7.633], [2.468, 0.75, 11.886], [8.548, 8.969, 5.876], [0.393, 4.509, 6.612], [0.213, 8.444, 11.964], [6.854, 7.806, 7.35], [10.115, 5.268, 8.975], [3.872, 1.286, 9.362], [4.928, 7.977, 10.821], [9.142, 8.653, 8.446], [6.147, 5.694, 6.076], [2.276, 0.732, 5.646], [8.913, 0.657, 7.413], [0.566, 5.969, 11.287], [10.33, 0.14, 5.268], [0.92, 0.423, 12.251], [8.212, 4.478, 7.32], [10.297, 9.976, 11.598], [4.796, 1.503, 5.496], [9.355, 3.976, 11.115], [2.027, 4.667, 6.566], [2.802, 6.662, 10.074], [8.756, 10.142, 12.072], [4.731, 2.584, 9.852], [0.05, 9.358, 8.866], [5.386, 4.034, 9.586], [3.462, 9.955, 11.874], [6.114, 10.145, 11.802], [2.604, 7.426, 12.108], [6.69, 4.342, 6.777], [7.545, 0.778, 5.152], [4.416, 7.71, 5.882], [2.776, 3.269, 6.156], [7.487, 0.335, 11.326], [5.593, 3.934, 7.919], [2.401, 5.958, 5.598], [9.656, 5.201, 7.428], [9.346, 6.672, 6.817], [7.621, 1.939, 11.606], [8.824, 0.057, 5.881], [2.225, 2.418, 14.404], [1.277, 7.448, 11.08], [0.949, 8.214, 9.648], [1.202, 10.078, 5.974], [2.55, 5.073, 8.054], [4.798, 6.534, 8.198], [8.527, 6.511, 10.979], [4.71, 5.274, 10.416], [6.364, 1.635, 5.909], [6.856, 4.16, 10.319], [6.475, 1.238, 7.492], [8.08, 3.121, 10.603], [3.366, 1.736, 6.263], [7.773, 1.135, 8.475], [0.888, 9.844, 7.564], [4.013, 6.654, 11.311], [8.456, 7.984, 7.142], [6.737, 3.186, 5.664], [4.632, 6.332, 12.792], [7.492, 0.131, 9.703], [1.851, 8.677, 5.38], [1.31, 9.058, 18.624], [4.999, 2.422, 22.368], [8.589, 10.181, 16.838], [9.078, 6.048, 18.15], [10.164, 1.101, 16.459], [3.248, 1.274, 22.792], [7.16, 5.524, 18.874], [6.553, 10.22, 14.52], [3.246, 10.34, 21.265], [6.751, 10.338, 21.263], [10.544, 2.289, 17.961], [4.998, 3.675, 20.786], [7.658, 7.726, 17.549], [6.751, 8.966, 22.733], [10.249, 8.964, 22.744], [8.51, 8.927, 20.782], [1.949, 7.556, 17.446], [3.246, 6.526, 22.794], [5.498, 9.442, 16.76], [4.999, 0.951, 20.978], [10.246, 5.085, 21.269], [8.498, 6.203, 20.974], [6.75, 1.273, 22.791], [3.212, 9.816, 18.987], [8.546, 9.27, 18.649], [4.998, 7.673, 22.365], [4.917, 10.679, 15.366], [1.49, 8.927, 20.782], [8.501, 3.677, 20.785], [6.824, 3.995, 14.335], [4.813, 7.08, 18.142], [6.711, 9.96, 19.167], [1.498, 0.954, 20.976], [3.245, 5.086, 21.272], [4.997, 6.2, 20.979], [3.113, 5.956, 17.382], [6.587, 7.003, 15.328], [6.75, 3.715, 22.74], [3.732, 9.298, 14.631], [8.5, 0.954, 20.973], [7.988, 4.845, 16.645], [1.497, 7.169, 14.554], [1.497, 3.676, 20.789], [3.244, 8.966, 22.733], [6.748, 6.525, 22.792], [8.5, 2.421, 22.367], [6.748, 5.087, 21.268], [3.395, 7.428, 14.16], [4.999, 8.925, 20.782], [3.122, 2.336, 18.212], [1.872, 4.464, 16.88], [7.445, 8.782, 15.623], [1.756, 3.874, 14.036], [10.269, 4.768, 19.105], [10.043, 7.799, 18.655], [8.5, 7.673, 22.364], [8.805, 2.306, 15.571], [10.244, 3.713, 22.743], [1.486, 3.607, 18.632], [6.253, 5.983, 17.11], [1.495, 7.674, 22.366], [2.936, 5.048, 19.157], [10.245, 6.521, 22.794], [10.249, 10.335, 21.267], [10.248, 1.27, 22.794], [1.496, 6.202, 20.978], [4.996, 8.988, 18.648], [9.476, 4.656, 14.206], [0.748, 9.754, 16.758], [10.796, 7.908, 15.85], [3.248, 3.716, 22.744], [1.497, 2.42, 22.371], [9.22, 7.465, 12.864], [9.027, 3.053, 19.083], [1.087, 1.52, 15.127], [6.761, 6.109, 10.941], [4.235, 2.744, 17.017], [8.277, 3.923, 15.12], [3.598, 2.181, 15.394], [4.864, 4.369, 17.157], [9.186, 8.358, 14.721], [10.829, 4.298, 12.925], [5.43, 1.609, 17.009], [5.747, 5.593, 14.152], [10.16, 6.204, 16.496], [4.055, 6.269, 15.593], [10.242, 10.3, 19.161], [0.735, 4.888, 15.345]]}, "run_times": ["melt and quench of 2 cells with the learned potential PET-MAD, 64 runs (160 atoms): 2,052 to 5,844 s each on 4 vCPUs (AMD EPYC, Intel Xeon).", "r²SCAN relaxation, 127 runs (160 atoms): 99 to 671 s each on 16 vCPUs (AMD EPYC, Intel Xeon).", "HSE06 single point, 4 runs (160 atoms): 463 to 882 s each on 16 vCPUs (AMD EPYC, Intel Xeon)."]}